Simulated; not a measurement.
{"formula": "Li5GaS4", "space_group": "P2_1/m", "property": "Seebeck coefficient against doping and temperature", "of": {"carriers": "holes"}, "method": {"name": "Boltzmann equation at a constant relaxation time, on r²SCAN's bands with spin–orbit coupling", "program": "The DFT code and BoltzTraP2 26.3.1", "known_error": "In our only tests with gaps over 1 eV in r²SCAN, on three oxides and TiCoSb, whose gaps reach 2.2 eV, it fell short of all 14 measured coefficients, typically by a third."}, "notes": ["BoltzTraP2 interpolated the bands from 261 k-points that symmetry leaves distinct, and misses further points near the edges by about 2 meV.", "Each mass is that of one parabolic band with as many holes and the same conductivity or Seebeck coefficient.", "The values without an axis are for grains of all orientations side by side. In so low a symmetry the axes are the conductivity's principal ones, which are found anew at each doping and temperature.", "While one sign of carrier conducts, the coefficient depends on how the relaxation time changes with energy, and not on its length. The second set of values has scattering in proportion to the density of states, which in doped crystals missed measurements by more, nearly always falling short, and sometimes had the wrong sign.", "Doping only moves the Fermi level in the static crystal's bands, which is crude at 10²¹ per cm³. Phonon drag and polarons are left out, and whether the crystal can be so doped or so heated isn't calculated.", "The remaining notes are on the crystal's structure and ground state.", "The gap in r²SCAN is typically 20 to 30% too narrow, by our tests."], "caution": "Some of these results are doubtful; see the notes after them.", "structure": {"cell": {"a": 6.246, "b": 7.815, "c": 6.871, "beta": 90.67}, "sites": [["Li", "2a", 0, 0, 0], ["Li", "2e", 0.0085, 0.25, 0.4606], ["Li", "2e", 0.3448, 0.25, 0.8335], ["Li", "4f", 0.3549, 0.5134, 0.3337], ["Ga", "2e", 0.6287, 0.25, 0.1718], ["S", "2e", 0.2613, 0.25, 0.1733], ["S", "2e", 0.7527, 0.25, 0.8632], ["S", "4f", 0.2432, 0.5137, 0.669]], "relaxed_in": "r²SCAN", "starting_structure": "a calculated one from the Open Quantum Materials Database"}, "values": {"net_doping_per_cm3": [1e+18, 1e+19, 1e+20, 1e+21], "seebeck_coefficient_microvolt_per_K": {"300 K": [525, 328, 146, 47], "600 K": [621, 423, 232, 98], "900 K": [693, 495, 302, 143]}, "seebeck_coefficient_with_scattering_by_density_of_states_microvolt_per_K": {"300 K": [474, 279, 104, -22], "600 K": [559, 361, 169, 5], "900 K": [614, 416, 221, 44]}, "seebeck_coefficient_by_axis_microvolt_per_K": {"best conducting": {"300 K": [518, 321, 138, 29], "600 K": [603, 405, 213, 70], "900 K": [666, 468, 274, 111]}, "second": {"300 K": [545, 348, 166, 73], "600 K": [654, 457, 266, 139], "900 K": [732, 534, 357, 184]}, "third": {"300 K": [555, 359, 178, 70], "600 K": [674, 476, 285, 125], "900 K": [749, 551, 340, 173]}}, "conductivity_over_relaxation_time_1e18_per_ohm_m_s": {"300 K": [0.032, 0.31, 2.9, 18], "600 K": [0.025, 0.25, 2.4, 16], "900 K": [0.019, 0.19, 1.8, 14]}, "conductivity_over_relaxation_time_by_axis_1e18_per_ohm_m_s": {"best conducting": {"300 K": [0.074, 0.73, 6.6, 31], "600 K": [0.054, 0.54, 5.0, 27], "900 K": [0.036, 0.36, 3.4, 22]}, "second": {"300 K": [0.012, 0.12, 1.2, 12], "600 K": [0.012, 0.12, 1.2, 11], "900 K": [0.01, 0.1, 1.0, 9.8]}, "third": {"300 K": [0.0094, 0.095, 1.0, 12], "600 K": [0.011, 0.11, 1.1, 11], "900 K": [0.01, 0.1, 1.0, 9.1]}}, "fermi_level_below_the_valence_band_top_eV": {"300 K": [-0.1, -0.03, 0.04, 0.22], "600 K": [-0.25, -0.13, 0.0, 0.19], "900 K": [-0.44, -0.26, -0.08, 0.14]}, "conductivity_mass_in_electron_masses": {"300 K": [0.89, 0.9, 0.96, 1.6], "600 K": [1.1, 1.1, 1.2, 1.7], "900 K": [1.5, 1.5, 1.5, 2.1]}, "seebeck_mass_in_electron_masses": {"300 K": [1.3, 1.3, 1.3, 1.6], "600 K": [1.3, 1.3, 1.4, 1.8], "900 K": [1.6, 1.6, 1.6, 1.9]}, "highest_power_factor_over_relaxation_time_1e10_W_per_m_K2_s": {"300 K": 6.2, "600 K": 16, "900 K": 28}, "doping_at_that_power_factor_per_cm3": {"300 K": 9e+19, "600 K": 1e+21, "900 K": 1e+21}, "seebeck_coefficient_at_that_power_factor_microvolt_per_K": {"300 K": 154, "600 K": 98, "900 K": 143}, "with_a_coefficient_of_at_least_100_microvolt_per_K": {"highest_power_factor_over_relaxation_time_1e10_W_per_m_K2_s": {"600 K": 16}, "doping_at_that_power_factor_per_cm3": {"600 K": 9e+20}, "seebeck_coefficient_at_that_power_factor_microvolt_per_K": {"600 K": 100}}, "gap_of_these_bands_eV": 3.37}, "ground_state": {"method": "r²SCAN", "program": "dft", "energy_above_hull_meV_per_atom": 15, "magnetic_order": "none"}, "notes_on_the_results": {"notes": ["The bands have a gap of 3.37 eV, against a gap of 3.37 eV without spin–orbit coupling.", "Within 0.3 eV of their top, the valence bands have maxima at Γ (one valley), at Γ (one valley, 0.19 eV lower) and at Γ (one valley, 0.27 eV lower).", "The highest power factor is sought among the dopings of 10¹⁷ to 10²¹ per cm³ that give the coefficient the carriers' own sign, and leave the Fermi level within 0.5 eV of the gap. At 600 and 900 K it is still rising at one of those limits. At 600 K its coefficient is under 100 μV/K in size, so the carriers' own conduction of heat would leave a poor thermoelectric."]}, "run_times": {"this_property": ["r²SCAN+SOC single point with band energies, 3 runs (20 atoms, 36 k-points): from 19 s (bands at 40 k-points) to 52 s (bands at 119 k-points) on 16 vCPUs (AMD EPYC), summing to 1.9 min.", "BoltzTraP2, band interpolation and Boltzmann transport (20 atoms, 14 bands, 261 irreducible k-points): 6 s on 4 vCPUs (AMD EPYC).", "BoltzTraP2, band interpolation and search for valleys (20 atoms, 14 bands, 261 irreducible k-points): 3 s on 4 vCPUs (AMD EPYC).", "Together these used 31 vCPU-minutes."]}}